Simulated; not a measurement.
{"formula": "Tl3Y2ScS6", "space_group": "C2/m", "property": "orbital make-up of the electronic states", "method": {"name": "r²SCAN+rVV10, with Löwdin's projections of the states", "program": "our DFT code", "known_error": "In our tests on 61 crystals, our DFT code and VASP agreed within 0.05 eV on a centre and 1 point on a share nine times in ten, but another choice of orbitals often changes a share by 10 to 60% of itself, and typically moves a centre by 0.1 eV, or by 0.3 for an early metal's d and 0.7 for a metal's p."}, "notes": ["Our DFT code projects the states on free atoms' orbitals, made orthogonal by Löwdin's method, and our own script averages over energy, so counts and shares are approximate.", "A shell's centre is the mean energy of the middle 80% of its filled states, over all its element's atoms, and its marks are the means around their 10% and 90% points. Its count includes its share of the bonds, so a formally empty shell has one too.", "Energies are from the valence-band top, and states are counted down to −17 eV. A shell may have gaps between its marks, so its centre is a mean and needn't be a level. Weight in a distant band can pull a mark far out, and the centre too.", "The shares of the highest filled and the lowest empty state are means over any states that are degenerate with them. Those within 0.3 eV can differ, since a flatter band nearby can outweigh that state.", "The rest of the states lies in shells that aren't named, such as most elements' outer s, or in no orbital, as between the atoms. Most metals' empty p shells aren't projected on, so their neighbours' counts and shares take in part of that weight.", "The d shells of Y and Sc are wide enough to take in part of the neighbours' states, so their weight in the filled states can be too high.", "These states are calculated without spin–orbit coupling, which would split Tl 6p.", "The remaining notes are on the crystal's structure and ground state.", "The gap in r²SCAN+rVV10 is typically 20 to 30% too narrow, by our tests.", "With spin–orbit coupling a gap in r²SCAN+rVV10 is usually too narrow, so it needn't be nearer the real one than the gap without."], "values": {"filled_shells": {"Tl 6s": {"electrons_per_atom": 1.9, "centre_eV": -4.72, "lower_mark_eV": -6.5, "upper_mark_eV": -1.5}, "Tl 6p": {"electrons_per_atom": 0.9, "centre_eV": null, "lower_mark_eV": null, "upper_mark_eV": -2.3}, "Y 4d": {"electrons_per_atom": 1.8, "centre_eV": null, "lower_mark_eV": null, "upper_mark_eV": -1.8}, "Sc 3d": {"electrons_per_atom": 1.6, "centre_eV": null, "lower_mark_eV": null, "upper_mark_eV": -1.7}, "S 3p": {"electrons_per_atom": 4.7, "centre_eV": -2.71, "lower_mark_eV": -4.4, "upper_mark_eV": -1.5}}, "shares_within_0.3_eV_of_the_valence_band_top_percent": {"S 3p": 77, "Tl 6s": 19, "Y 4d": 1, "Tl 6p": 1, "Sc 3d": 1, "the rest": 2}, "shares_within_0.3_eV_of_the_conduction_band_bottom_percent": {"Tl 6p": 37, "Y 4d": 20, "Sc 3d": 20, "S 3p": 11, "Tl 6s": 1, "the rest": 11}, "shares_of_the_highest_filled_state_percent": {"S 3p": 78, "Tl 6s": 20, "the rest": 2}, "shares_of_the_lowest_empty_state_percent": {"Tl 6p": 68, "S 3p": 18, "the rest": 13}}, "structure": {"cell": {"a": 6.795, "b": 11.76, "c": 7.781, "beta": 106.9}, "sites": [["Tl", "2a", 0, 0, 0], ["Tl", "4g", 0, 0.3309, 0], ["Y", "4h", 0, 0.1666, 0.5], ["Sc", "2d", 0, 0.5, 0.5], ["S", "4i", 0.246, 0, 0.6991], ["S", "8j", 0.2253, 0.3401, 0.6956]], "relaxed_in": "r²SCAN+rVV10", "starting_structure": "a calculated one from the Alexandria database"}, "ground_state": {"method": "r²SCAN+rVV10", "program": "our DFT code", "energy_above_hull_meV_per_atom": 8, "magnetic_order": "none"}, "notes_on_the_results": {"notes": ["Part of Tl 6p lies far down, among the s bands, which pull its lower mark down to −12.6 eV, and can pull its centre too, which comes out at −5.33 eV, so neither is given as a value.", "Part of Y 4d lies far down, among the s bands, which pull its lower mark down to −12.5 eV, and can pull its centre too, which comes out at −4.09 eV, so neither is given as a value.", "Part of Sc 3d lies far down, among the s bands, which pull its lower mark down to −9.4 eV, and can pull its centre too, which comes out at −3.11 eV, so neither is given as a value."]}, "run_times": {"this_property": ["Our DFT code, r²SCAN+rVV10 single point with density of states (12 atoms, 100 k-points, 800-point k-mesh for the density of states): 46 s on 16 vCPUs (Intel Xeon)."]}}